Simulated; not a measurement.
{"material": "amorphous SiO₂/largely crystalline HfO₂ with an oxide layer of 50% Nb and 50% Ti", "family": "dipole layers between amorphous silica and largely crystalline hafnia", "design": {"dopant": "Nb", "codopant": "Ti", "share": 50}, "added_cations_1e14_per_cm2": {"Nb": 3.63, "Ti": 3.63}, "method": "Learned potentials made this structure. NEP89 quenched the two films, and PET-MAD relaxed them, and then, with every mass set to 25 u, melted the middle of the stack at 5000 K, held it at 3200 K for 4.5 ps, cooled it to 1400 K in 9 ps and then to 100 K, and relaxed it. r²SCAN at 500 eV (PAW, Γ point, dipole correction) then relaxed it for up to 12 steps, towards 0.12 eV/Å. Atoms tagged 0 stayed where the potentials put them, and those tagged 2 moved as one body. The undoped stacks' and crystalline oxides' values were calculated beforehand in the DFT code, with the same PAW files. A threshold shift is the vacuum step of a blank, which is the same stack with a layer of HfO₂, less this stack's.", "check_against_measurements": "This method missed its check: for six elements, differences between mean shifts were 0.32 V off, where 0.25 was allowed and predicting no change gives 0.44. That supports a large change's direction, and not its size. The other quantities are unchecked. No measured shift was compared for Nb. Measured with Ti alone, in other stacks: about +0.25 V for 1 nm of its oxide (Maeng et al., Applied Physics Letters 96, 082905, 2010).", "limits": "There is no silicon channel, gate metal or fixed charge, and the layer was put at the interface by hand. The potentials have no explicit long-range electrostatics. PET-MAD's energies favour large dipoles more than r²SCAN's do, so it probably exaggerates differences between layers. The slab's free faces can set its gap. The melt's height is fixed by an assumed volume for each oxide, which the added thickness mostly repeats.", "note": "This is one small glass. Its step scatters from glass to glass by 0.6 to 1.2 V, depending on the layer, so only the mean of many is a prediction. A state's shares are as the DFT code divides it among the atoms, and another division would give other shares.", "zero_of_the_shifts": "The blank only adds HfO₂ to HfO₂, which should shift nothing, yet its vacuum step lies 0.26 ± 0.05 V from that of the stack with no layer, for an unknown cause. So the zero of these shifts is unsure by about that much, and those from the blank were mostly more negative than the measured ones. This layer's mean shift is negative from the blank and positive from the stack with no layer, so the calculation doesn't show which way it moves a threshold.", "threshold_shift_of_all_cells_V": {"mean": -0.101, "standard_error": 0.06, "cells": 127, "mean_from_the_stack_with_no_layer": 0.162}, "r2SCAN": {"vacuum_step_hafnia_less_silica_eV": -1.855, "slab_gap_eV": 3.142, "highest_filled_state_shares": {"Si": 0.0, "O": 0.95, "Hf": 0.03, "Ti": 0.01, "Nb": 0.0}, "lowest_empty_state_shares": {"Si": 0.0, "O": 0.28, "Hf": 0.03, "Ti": 0.1, "Nb": 0.58}, "threshold_shift_V": 0.077, "largest_force_left_eV_per_angstrom": 0.08, "dopants": {"Nb": {"effective_coordination_number": 4.89, "oxygen_bond_angstrom": 1.932, "share_of_its_oxygens_on_Si": 0.32, "share_of_its_oxygens_on_Hf": 0.58}, "Ti": {"effective_coordination_number": 4.42, "oxygen_bond_angstrom": 1.871, "share_of_its_oxygens_on_Si": 0.35, "share_of_its_oxygens_on_Hf": 0.59}}, "Si_O_Si_bridges": 42, "oxygens_on_one_Si": 12, "O_O_bonds": 0}, "structure_from_the_learned_potentials": {"cell_angstrom": [10.5, 10.5, 29.0], "elements": "Si O O Si O O O O O O O O O O Si O O O O Si O Si O Si O O O Si O O Si O Si Si O O O O O Si O O Si Si Si Si Si O O O O O O Si Si O O O Si Si Si Si O O O O O O Si Si O O O O O Hf O O Hf Hf O O O Hf Hf O Hf O Hf O O Hf O O O O O O O O O O Hf Hf O Hf O Hf Hf Hf O O Hf O O O O O O O O Hf O O O O O O Hf O O Hf O Hf Hf O Hf O Hf Hf Hf O O O O O O O O O O O Ti Nb O Nb O O Ti Nb O O Nb O Ti O O O Ti O", "tags": "01100000110010110111111101010010011001101110101111100110110000110000011012222112121222122211122222122121112111112111221112112121122211112221212211111111111111111111111111", "positions_angstrom": [[5.218, 5.362, 7.816], [0.144, 5.046, 15.348], [8.499, 3.615, 9.177], [4.324, 3.213, 5.927], [1.137, 1.319, 5.743], [6.629, 0.207, 5.946], [0.399, 10.289, 7.897], [4.559, 6.758, 7.257], [3.036, 4.75, 9.588], [1.898, 1.364, 12.252], [2.836, 3.386, 5.285], [2.194, 7.564, 6.473], [0.883, 8.42, 9.877], [7.838, 1.337, 8.063], [1.966, 3.592, 9.102], [9.169, 6.002, 10.004], [4.456, 1.588, 6.056], [9.008, 9.348, 9.482], [4.309, 2.208, 15.775], [8.516, 3.232, 13.095], [5.457, 5.519, 9.382], [4.374, 9.838, 9.236], [3.428, 0.052, 10.332], [5.821, 2.678, 11.532], [0.028, 6.51, 5.325], [4.896, 4.383, 18.095], [10.154, 7.907, 7.478], [0.72, 8.57, 11.501], [5.563, 3.87, 5.051], [4.366, 4.037, 7.35], [1.006, 2.212, 13.32], [4.326, 9.26, 6.105], [7.028, 4.199, 5.753], [9.554, 4.831, 8.966], [10.266, 7.37, 12.109], [3.38, 8.829, 8.469], [7.637, 2.713, 5.961], [5.372, 8.675, 12.495], [2.488, 2.393, 10.036], [1.472, 2.885, 6.022], [3.932, 6.412, 11.428], [5.568, 9.036, 9.947], [6.423, 8.718, 11.249], [0.607, 7.782, 6.155], [1.582, 4.783, 14.666], [0.201, 0.11, 6.276], [8.942, 10.258, 10.839], [5.104, 4.136, 11.484], [9.886, 2.298, 12.994], [7.095, 2.59, 12.553], [4.529, 1.743, 11.866], [1.792, 2.91, 7.613], [9.182, 0.542, 5.964], [4.335, 5.156, 10.491], [7.905, 2.157, 9.432], [9.522, 5.233, 7.374], [6.413, 2.281, 10.07], [10.287, 9.92, 11.703], [10.381, 8.952, 8.71], [7.81, 1.194, 6.461], [5.103, 0.162, 6.497], [3.623, 8.076, 7.044], [0.522, 4.245, 9.392], [8.861, 1.323, 10.457], [5.194, 0.178, 8.105], [0.514, 9.245, 5.441], [6.644, 5.122, 7.048], [0.252, 3.848, 5.549], [9.777, 5.136, 5.787], [3.091, 1.408, 11.154], [1.543, 3.755, 13.412], [8.309, 4.967, 5.065], [0.13, 4.31, 20.28], [5.345, 8.272, 22.124], [5.346, 5.553, 21.94], [1.848, 6.808, 23.522], [1.847, 5.554, 21.94], [5.062, 7.398, 18.813], [8.916, 5.827, 19.696], [5.343, 1.552, 23.513], [6.888, 1.671, 19.969], [3.593, 0.259, 23.878], [0.0, 9.654, 20.262], [7.094, 9.39, 22.41], [0.095, 4.145, 22.427], [1.842, 3.027, 22.131], [3.625, 8.723, 18.218], [7.092, 2.7, 23.947], [8.842, 1.552, 23.516], [8.845, 3.031, 22.135], [3.542, 10.292, 16.669], [1.799, 5.626, 19.877], [3.624, 9.61, 20.175], [7.094, 7.954, 23.944], [1.838, 0.304, 21.926], [8.849, 5.558, 21.946], [8.842, 0.305, 21.927], [1.847, 8.274, 22.123], [9.96, 2.701, 16.551], [0.093, 2.699, 23.949], [5.343, 0.301, 21.926], [0.551, 7.614, 16.759], [3.595, 4.142, 22.42], [1.895, 0.565, 19.846], [2.021, 1.938, 17.572], [5.405, 5.654, 19.753], [3.596, 7.956, 23.942], [0.295, 3.181, 18.455], [6.752, 3.06, 18.309], [6.287, 8.072, 14.657], [7.134, 9.62, 20.269], [3.623, 4.905, 20.381], [5.346, 6.806, 23.522], [7.133, 6.813, 19.936], [6.776, 7.88, 16.525], [10.333, 0.123, 16.336], [7.092, 0.258, 23.883], [3.598, 5.511, 23.895], [2.021, 6.273, 14.129], [1.704, 9.804, 18.23], [8.918, 7.522, 18.446], [3.596, 9.391, 22.406], [3.478, 1.691, 20.093], [1.843, 9.377, 14.99], [7.096, 5.511, 23.9], [0.094, 6.846, 20.163], [8.846, 8.277, 22.132], [8.743, 2.207, 18.521], [8.694, 0.617, 19.909], [5.345, 3.026, 22.128], [0.103, 5.512, 23.903], [1.842, 1.552, 23.514], [7.739, 7.155, 13.521], [5.171, 0.639, 19.845], [7.039, 8.342, 18.516], [7.051, 4.331, 19.967], [0.097, 9.392, 22.408], [0.09, 0.258, 23.883], [8.848, 6.809, 23.528], [0.285, 8.287, 18.73], [7.095, 4.145, 22.425], [5.886, 10.044, 15.004], [3.593, 2.7, 23.944], [0.1, 7.955, 23.942], [7.105, 1.464, 16.608], [2.039, 4.299, 18.345], [3.331, 7.524, 16.625], [7.136, 7.292, 11.001], [7.567, 9.826, 11.599], [2.705, 4.29, 15.791], [4.482, 7.262, 14.294], [0.224, 1.651, 19.797], [8.86, 1.082, 16.946], [1.889, 7.63, 15.542], [7.462, 4.351, 17.007], [3.476, 3.316, 17.235], [8.718, 4.634, 12.271], [9.695, 4.869, 18.036], [3.765, 7.652, 12.685], [5.206, 0.647, 16.353], [5.506, 9.909, 18.132], [5.016, 1.916, 18.094], [8.616, 6.474, 11.878], [8.559, 10.142, 18.146], [9.091, 4.292, 16.148], [2.162, 8.517, 12.236], [2.211, 7.387, 19.028], [1.4, 1.554, 14.753], [1.59, 0.413, 16.123], [8.303, 3.64, 14.621]]}, "structure_after_r2SCAN": {"cell_angstrom": [10.5, 10.5, 29.0], "elements": "Si O O Si O O O O O O O O O O Si O O O O Si O Si O Si O O O Si O O Si O Si Si O O O O O Si O O Si Si Si Si Si O O O O O O Si Si O O O Si Si Si Si O O O O O O Si Si O O O O O Hf O O Hf Hf O O O Hf Hf O Hf O Hf O O Hf O O O O O O O O O O Hf Hf O Hf O Hf Hf Hf O O Hf O O O O O O O O Hf O O O O O O Hf O O Hf O Hf Hf O Hf O Hf Hf Hf O O O O O O O O O O O Ti Nb O Nb O O Ti Nb O O Nb O Ti O O O Ti O", "tags": "01100000110010110111111101010010011001101110101111100110110000110000011012222112121222122211122222122121112111112111221112112121122211112221212211111111111111111111111111", "positions_angstrom": [[5.218, 5.362, 7.816], [-0.048, 4.696, 15.47], [8.422, 3.611, 9.178], [4.324, 3.213, 5.927], [1.137, 1.319, 5.743], [6.629, 0.207, 5.946], [0.399, 10.289, 7.897], [4.559, 6.758, 7.257], [2.998, 4.664, 9.581], [1.773, 1.146, 12.247], [2.836, 3.386, 5.285], [2.194, 7.564, 6.473], [0.842, 8.392, 9.897], [7.838, 1.337, 8.063], [1.891, 3.546, 9.116], [9.123, 5.975, 9.99], [4.456, 1.588, 6.056], [8.991, 9.349, 9.459], [3.852, 1.742, 15.744], [8.368, 3.109, 13.044], [5.421, 5.496, 9.385], [4.367, 9.841, 9.231], [3.38, 0.032, 10.302], [5.697, 2.632, 11.49], [0.028, 6.51, 5.325], [4.506, 3.915, 18.069], [10.154, 7.907, 7.478], [0.628, 8.518, 11.52], [5.563, 3.87, 5.051], [4.366, 4.037, 7.35], [0.779, 1.902, 13.3], [4.326, 9.26, 6.105], [7.028, 4.199, 5.753], [9.502, 4.802, 8.954], [10.161, 7.328, 12.128], [3.38, 8.829, 8.469], [7.637, 2.713, 5.961], [5.346, 8.558, 12.506], [2.299, 2.338, 10.089], [1.472, 2.885, 6.022], [3.841, 6.402, 11.338], [5.535, 9.035, 9.973], [6.394, 8.655, 11.254], [0.607, 7.782, 6.155], [1.342, 4.43, 14.693], [0.201, 0.11, 6.276], [8.88, 10.232, 10.828], [5.038, 4.118, 11.479], [9.666, 2.082, 12.982], [6.952, 2.48, 12.507], [4.386, 1.738, 11.848], [1.792, 2.91, 7.613], [9.182, 0.542, 5.964], [4.28, 5.12, 10.464], [7.833, 2.148, 9.432], [9.522, 5.233, 7.374], [6.314, 2.261, 10.028], [10.208, 9.877, 11.712], [10.381, 8.952, 8.71], [7.81, 1.194, 6.461], [5.103, 0.162, 6.497], [3.623, 8.076, 7.044], [0.457, 4.214, 9.389], [8.765, 1.302, 10.47], [5.194, 0.178, 8.105], [0.514, 9.245, 5.441], [6.644, 5.122, 7.048], [0.252, 3.848, 5.549], [9.777, 5.136, 5.787], [2.957, 1.338, 11.156], [1.332, 3.423, 13.441], [8.309, 4.967, 5.065], [-0.322, 3.825, 20.246], [4.872, 7.784, 22.07], [4.873, 5.065, 21.886], [1.375, 6.32, 23.467], [1.374, 5.066, 21.886], [4.582, 6.911, 18.707], [8.448, 5.375, 19.684], [4.87, 1.064, 23.459], [6.43, 1.2, 19.891], [3.12, -0.229, 23.824], [-0.461, 9.193, 20.213], [6.621, 8.902, 22.356], [-0.378, 3.657, 22.373], [1.369, 2.539, 22.077], [3.136, 8.233, 18.108], [6.619, 2.212, 23.893], [8.369, 1.064, 23.461], [8.372, 2.543, 22.08], [3.091, 9.809, 16.568], [1.319, 5.161, 19.825], [3.146, 9.125, 20.095], [6.621, 7.466, 23.889], [1.365, -0.184, 21.872], [8.376, 5.071, 21.892], [8.369, -0.183, 21.872], [1.374, 7.786, 22.069], [9.51, 2.34, 16.515], [-0.38, 2.211, 23.895], [4.87, -0.186, 21.871], [-0.103, 7.256, 16.708], [3.122, 3.654, 22.366], [1.44, 0.076, 19.792], [1.573, 1.472, 17.536], [4.939, 5.19, 19.709], [3.124, 7.468, 23.888], [-0.136, 2.712, 18.418], [6.319, 2.613, 18.271], [6.106, 7.75, 14.611], [6.658, 9.16, 20.216], [3.15, 4.453, 20.329], [4.873, 6.318, 23.468], [6.639, 6.349, 19.916], [6.429, 7.465, 16.49], [9.871, -0.228, 16.281], [6.619, -0.23, 23.828], [3.125, 5.023, 23.84], [1.702, 5.911, 14.108], [1.234, 9.343, 18.151], [8.43, 7.078, 18.481], [3.123, 8.903, 22.352], [3.02, 1.205, 20.05], [1.272, 8.977, 14.919], [6.623, 5.023, 23.846], [-0.368, 6.383, 20.15], [8.373, 7.789, 22.078], [8.324, 1.785, 18.498], [8.257, 0.168, 19.851], [4.872, 2.538, 22.074], [-0.37, 5.024, 23.849], [1.369, 1.064, 23.46], [7.641, 6.935, 13.503], [4.712, 0.155, 19.795], [6.558, 7.878, 18.495], [6.599, 3.866, 19.956], [-0.376, 8.905, 22.354], [-0.383, -0.23, 23.829], [8.375, 6.321, 23.474], [-0.192, 7.819, 18.692], [6.622, 3.657, 22.371], [5.582, 9.678, 15.008], [3.12, 2.212, 23.889], [-0.373, 7.467, 23.888], [6.644, 1.077, 16.607], [1.623, 3.811, 18.316], [2.701, 7.11, 16.488], [7.1, 7.233, 10.982], [7.528, 9.765, 11.604], [2.462, 3.916, 15.802], [4.3, 7.012, 14.184], [-0.222, 1.18, 19.758], [8.415, 0.694, 16.898], [1.22, 7.228, 15.457], [7.128, 3.93, 17.049], [3.059, 2.853, 17.235], [8.66, 4.494, 12.221], [9.374, 4.497, 18.041], [3.695, 7.614, 12.622], [4.759, 0.202, 16.327], [5.033, 9.444, 18.075], [4.546, 1.46, 18.053], [8.551, 6.359, 11.859], [8.106, 9.729, 18.093], [8.761, 3.995, 16.178], [2.06, 8.454, 12.27], [1.725, 6.907, 18.935], [1.042, 1.166, 14.72], [1.156, -0.012, 16.074], [8.073, 3.551, 14.552]]}, "run_times": ["melt and quench of 2 cells with the learned potential PET-MAD, 64 runs (170 atoms): 3,146 to 6,176 s each on 4 vCPUs (AMD EPYC, Intel Xeon).", "r²SCAN relaxation, 128 runs (170 atoms): 121 to 944 s each on 16 vCPUs (AMD EPYC, Intel Xeon).", "HSE06 single point, 4 runs (170 atoms): 525 to 1,645 s each on 16 vCPUs (AMD EPYC, Intel Xeon)."]}